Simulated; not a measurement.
{"formula": "La2Ir3AlSi4", "space_group": "P-4m2", "property": "relaxed structure and formation energy", "method": {"name": "r²SCAN", "program": "dft", "known_error": "On alloys and other crystals with few anions or none in our tests, it missed measured formation enthalpies by 0.05 eV per atom and volumes by 1.5% on average. Its competing phases and elements may have used any of our builds. Put on one zero, their energies agreed within 0.13 meV per atom in nine of ten, but about one magnetic run in fifty ended in another state."}, "notes": ["A learned potential took the relaxation's first steps, and DFT finished it. No distortion of lower symmetry was looked for, except any that an order of spins or orbitals brings, so the crystal may be unstable against one.", "The values with spin–orbit coupling rest on a further run, with no atom moved. All the others leave it out.", "The hull is built from a list of measured and predicted phases of these elements, in the same method. Most of those were relaxed by a learned potential and then loosely by DFT, which in a few left the potential's cell as it was.", "In our tests the cohesive energies of 22 transition metals missed by 0.4 eV per atom on average, and a compound carries its elements' errors in proportion.", "The states at the Fermi level are averaged over about 0.1 eV.", "A label such as Ir1 counts that element's sites, in the structure's order.", "The formation energy is relative to double hcp La, fcc Ir, fcc Al and diamond Si.", "Our list of phases has no other structure of this formula, so none was compared."], "structure": {"cell": {"a": 4.198, "c": 10.21}, "sites": [["La", "2g", 0, 0.5, 0.2578], ["Ir", "1a", 0, 0, 0], ["Ir", "2g", 0, 0.5, 0.6203], ["Al", "1b", 0.5, 0.5, 0], ["Si", "1c", 0.5, 0.5, 0.5], ["Si", "1d", 0, 0, 0.5], ["Si", "2g", 0, 0.5, 0.859]], "relaxed_in": "r²SCAN", "before_relaxation": {"source": "a calculated one from the Alexandria database", "space_group": "P-4m2", "cell": {"a": 4.216, "c": 10.217}, "sites": [["La", "2g", 0, 0.5, 0.2579], ["Ir", "1a", 0, 0, 0], ["Ir", "2g", 0, 0.5, 0.6204], ["Al", "1b", 0.5, 0.5, 0], ["Si", "1c", 0.5, 0.5, 0.5], ["Si", "1d", 0, 0, 0.5], ["Si", "2g", 0, 0.5, 0.8584]]}}, "values": {"formation_energy_eV_per_atom": -0.962, "energy_above_hull_meV_per_atom": 59, "cohesive_energy_eV_per_atom": 6.11, "band_gap_eV": 0.0, "states_at_fermi_level_per_eV_per_atom": 0.55, "unenhanced_sommerfeld_coefficient_mJ_per_K2_per_mol_of_atoms": 1.3, "density_g_per_cm3": 9.17, "volume_Å3_per_atom": 17.99, "magnetic_order": "none", "formation_energy_with_spin_orbit_eV_per_atom": -0.958, "band_gap_with_spin_orbit_eV": 0.0, "states_at_fermi_level_with_spin_orbit_per_eV_per_atom": 0.56, "dimensions_of_bonding": 3, "is_polar": false, "nearest_neighbours_Å": {"Ir–Si": 2.43, "Al–Si": 2.55, "La–Si": 3.2}, "neighbours": {"La": "8 Si (4 at 3.20 and 4 at 3.24 Å), 6 Ir (4 at 3.22 and 2 at 3.37 Å) and 2 Al at 3.37 Å", "Ir1": "4 Si at 2.55 Å, 4 Al at 2.97 Å and 4 La at 3.37 Å", "Ir2": "5 Si (4 at 2.43 and 1 at 2.44 Å) and 4 La at 3.22 Å", "Al": "4 Si at 2.55 Å, 4 Ir at 2.97 Å and 4 La at 3.37 Å", "Si1 and Si2": "4 Ir at 2.43 Å, 4 Si at 2.97 Å and 4 La at 3.24 Å", "Si3": "3 Ir (1 at 2.44 and 2 at 2.55 Å), 2 Al at 2.55 Å and 4 La at 3.20 Å"}, "shortest_distances_of_other_pairs_Å": {"Ir–Ir": 3.85}, "lowest_mixture_of_other_formulas": [{"formula": "LaIrSi2", "space_group": "Cmcm", "share_of_atoms": 0.6, "formation_energy_eV_per_atom": -1.012, "structure_is_by_analogy": true}, {"formula": "LaIr2Si2", "space_group": "I4/mmm", "share_of_atoms": 0.25, "formation_energy_eV_per_atom": -1.125, "structure_is_from": "the Materials Project"}, {"formula": "IrAl2", "space_group": "Cmcm", "share_of_atoms": 0.15, "formation_energy_eV_per_atom": -0.881, "structure_is_by_analogy": true}], "energy_above_that_mixture_meV_per_atom": 59}, "notes_on_the_results": {"notes": ["No lower state came from starting with parallel or opposed spins."]}, "run_times": {"relaxation_and_ground_state": ["The learned potential PET-MAD, first guess at the structure, which DFT may not use (10 atoms): 14 s on 4 vCPUs (AMD EPYC).", "r²SCAN single point, 8 runs (10 atoms): from 11 s (196 k-points, light settings) to 22 s (486 k-points) on 4 vCPUs (AMD EPYC), summing to 2.2 min.", "r²SCAN single point, 3 runs (20 atoms, spin-polarised, light settings): from 11 s (100 k-points) to 21 s (128 k-points) on 16 vCPUs (AMD EPYC), summing to 46 s.", "r²SCAN relaxation (10 atoms, 256 k-points, 6 steps): 15 s on 16 vCPUs (AMD EPYC).", "r²SCAN single point with band energies (10 atoms, 256 k-points, bands at 126 k-points): 13 s on 16 vCPUs (AMD EPYC).", "r²SCAN single point with density of states (10 atoms, 147 k-points, 1,176-point k-mesh for the density of states): 19 s on 4 vCPUs (AMD EPYC).", "r²SCAN+SOC single point with density of states (10 atoms, 147 k-points, 1,176-point k-mesh for the density of states): 31 s on 16 vCPUs (AMD EPYC).", "Together these used 39 vCPU-minutes."]}}